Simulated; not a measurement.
{"formula": "Ag7SbSe6", "space_group": "R3", "property": "plasma frequency and Fermi velocity", "method": {"name": "r²SCAN", "program": "The DFT code and BoltzTraP2 26.3.1", "known_error": "In our tests on 28 metals, its plasma frequencies missed the measured ones by 13% in the median and were mostly too high, most of all in the magnets Fe and FeSn, at 1.7 and 2.6 times the measured."}, "notes": ["BoltzTraP2 interpolated the bands from 336 irreducible k-points. The sums over the Fermi surface are at 300 K, without spin–orbit coupling. The plasma frequency is Drude's, unscreened. All electrons are taken to have one mean free path λ, which isn't calculated. Correlations that make electrons heavier are left out.", "The remaining notes are on the crystal's structure and ground state.", "r²SCAN puts Cu's and Ag's filled d levels too high, so such a compound's gap is typically 0.6 to 1.1 eV too narrow, and can close."], "caution": "Some of these results are doubtful; see the notes after them.", "values": {"plasma_frequency_eV": 0.8, "rms_fermi_velocity_1e5_m_per_s": 2.83, "resistivity_times_mean_free_path_1e-16_ohm_m2": 272, "lowest_plasma_frequency_eV": 0.77, "highest_plasma_frequency_eV": 0.82, "resistivity_times_mean_free_path_along_best_axis_1e-16_ohm_m2": 229, "resistivity_times_mean_free_path_along_worst_axis_1e-16_ohm_m2": 438}, "structure": {"cell": {"a": 7.367, "c": 20.168}, "sites": [["Ag", "3a", 0, 0, 0], ["Ag", "9b", 0.0027, 0.2387, 0.8851], ["Ag", "9b", 0.1019, 0.6718, 0.1258], ["Sb", "3a", 0, 0, 0.6697], ["Se", "9b", 0.0016, 0.6047, 0.9267], ["Se", "9b", 0.0636, 0.3306, 0.7478]], "relaxed_in": "r²SCAN", "starting_structure": "a calculated one from the Alexandria database"}, "ground_state": {"method": "r²SCAN", "program": "dft", "energy_above_hull_meV_per_atom": 57, "magnetic_order": "none"}, "notes_on_the_results": {"notes": ["The plasma frequency is 0.82 eV in the ab plane and 0.77 along c, with a root mean square of 0.80. On their own k-mesh, these sums have 0.070 states per eV and atom at the Fermi level.", "The resistivity times λ is 229 × 10⁻¹⁶ Ω m² in the ab plane and 438 along c, with a harmonic mean of 272.", "In this method it has few carriers, whose number rests on a slight overlap of the bands, so these figures are only rough."]}, "run_times": {"this_property": ["r²SCAN single point with band energies, 5 runs (14 atoms, 162 k-points): from 20 s (bands at 56 k-points) to 72 s (bands at 320 k-points) on 16 vCPUs (AMD EPYC), summing to 4.3 min.", "BoltzTraP2, band interpolation and Boltzmann transport, 3 runs (14 atoms, 4 bands): from 3 s (56 irreducible k-points) to 3 s (336 irreducible k-points) on 4 vCPUs (AMD EPYC), summing to 9 s.", "Together these used 70 vCPU-minutes."]}}